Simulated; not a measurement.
{"material": "amorphous Sb₂₀Se₅₃.₆Te₂₆.₄", "family": "chalcogenide glasses", "design": {"Ge": 0, "As": 0, "Sb": 20, "Si": 0, "Ga": 0, "chalcogens": {"Se": 67, "Te": 33}}, "nominal_atomic_percent": {"Sb": 20, "Se": 53.6, "Te": 26.4}, "method": "One small cell of this glass, which a learned potential quenched from the melt. r²SCAN-D3 in the DFT code relaxed the atoms without spin, in a cell whose volume the potential had set, and HSE06 was run on the result. A gap lies between a cell's highest filled and lowest empty levels at Γ. The gap without tail states leaves about four orbitals per hundred atoms out of each band. The formation energy is from the elements' crystals, with no correction. The quench is many orders of magnitude faster than any real melt's, and the glass has no hydrogen or pores, so a deposited film may be denser or lighter. This composition may crystallise or unmix when it is really melted. In tests r²SCAN-D3 lowered the potential's resting cells by 20 to 75 meV/atom, so the potential's structures are approximate. No glass with Sb and without Ge was compared with measurements. In such selenides this potential has given Sb four Se at 2.72 Å, where measured Ge–Ga–Sb–Se glasses have three at 2.58 Å, so this network may be its artefact.", "check_against_measurements": "None of these values has been checked against measurements.", "atoms_in_the_cell": {"Sb": 16, "Se": 43, "Te": 21}, "shows_crystalline_order": false, "formation_energy_ev_per_atom": -0.051, "relaxation": {"converged": true, "steps": 43, "energy_change_ev": -4.244, "largest_force_left_ev_per_angstrom": 0.049}, "structure_from_the_learned_potential": {"cubic_cell_side_angstrom": 13.668, "positions_angstrom": {"Sb": [[2.174, 11.436, 0.651], [9.31, 13.451, 5.027], [13.575, 1.037, 13.218], [1.883, 7.724, 13.423], [7.094, 5.838, 7.347], [4.422, 9.325, 11.206], [12.264, 5.149, 5.238], [10.117, 3.482, 2.587], [12.784, 12.966, 3.097], [3.671, 4.858, 5.311], [8.658, 3.02, 9.611], [6.021, 1.413, 6.105], [6.229, 10.641, 7.907], [5.786, 5.227, 11.148], [5.869, 12.13, 3.733], [11.599, 3.852, 12.047]], "Se": [[7.382, 13.276, 10.83], [4.855, 4.33, 8.173], [3.474, 7.557, 9.346], [4.398, 11.356, 9.617], [4.972, 11.325, 13.484], [12.512, 4.329, 1.916], [1.863, 9.835, 11.852], [6.353, 9.979, 1.123], [8.361, 5.426, 10.606], [13.559, 6.222, 9.741], [10.95, 1.601, 13.165], [6.533, 5.397, 4.748], [2.637, 12.886, 2.93], [9.884, 5.503, 4.206], [12.959, 7.334, 13.309], [13.284, 7.37, 4.114], [8.876, 4.896, 0.746], [1.329, 5.167, 6.742], [11.46, 6.364, 7.423], [7.042, 0.827, 3.508], [5.611, 2.796, 12.154], [5.088, 2.021, 8.57], [4.712, 12.808, 6.016], [3.667, 2.357, 4.82], [11.24, 3.054, 9.592], [4.767, 8.997, 4.452], [8.532, 3.707, 7.086], [7.672, 2.357, 13.207], [0.465, 3.31, 12.028], [1.149, 2.388, 8.247], [13.123, 11.831, 0.773], [7.441, 9.031, 9.631], [12.515, 7.876, 11.062], [2.766, 5.676, 2.881], [1.977, 9.165, 1.961], [10.381, 13.512, 2.432], [8.995, 8.12, 12.635], [8.067, 0.125, 7.403], [10.837, 11.536, 11.927], [11.316, 12.216, 6.412], [2.813, 0.42, 12.98], [7.733, 13.61, 13.137], [4.834, 8.663, 6.799]], "Te": [[13.401, 10.604, 8.731], [0.36, 1.369, 6.018], [0.334, 2.291, 2.217], [9.628, 7.274, 1.29], [9.759, 9.562, 8.656], [3.723, 1.15, 1.555], [11.446, 2.27, 6.032], [6.719, 7.646, 3.423], [4.296, 4.514, 1.254], [9.661, 7.848, 6.404], [5.517, 6.69, 13.633], [1.309, 7.726, 5.95], [12.035, 10.552, 4.655], [1.784, 11.74, 7.311], [8.671, 10.582, 13.265], [9.747, 12.761, 9.966], [13.293, 12.904, 10.452], [8.188, 10.835, 4.704], [2.016, 0.446, 9.68], [1.658, 10.572, 4.795], [2.268, 5.758, 10.734]]}}, "structure_relaxed_by_dft": {"cubic_cell_side_angstrom": 13.668, "positions_angstrom": {"Sb": [[2.147, 11.462, 0.539], [9.055, 13.6, 4.405], [0.231, 1.135, 12.939], [2.143, 7.567, 0.3], [7.178, 6.0, 7.216], [4.503, 9.257, 11.352], [12.311, 5.044, 5.052], [10.389, 3.219, 1.995], [12.551, 12.906, 2.806], [3.538, 5.315, 5.469], [8.328, 2.545, 9.075], [6.126, 1.561, 6.346], [6.372, 10.927, 8.239], [5.755, 5.493, 10.742], [5.479, 11.997, 4.113], [11.374, 3.805, 11.615]], "Se": [[7.801, 13.307, 10.456], [4.406, 4.218, 8.812], [3.227, 7.563, 8.982], [4.295, 11.316, 9.842], [5.248, 11.253, 13.106], [12.815, 4.17, 1.787], [1.957, 9.38, 12.068], [6.484, 10.481, 1.291], [8.166, 5.453, 9.813], [13.05, 6.792, 10.404], [10.883, 1.804, 13.194], [6.524, 5.529, 4.257], [2.61, 13.124, 2.744], [10.008, 5.284, 3.83], [13.108, 7.315, 0.507], [13.218, 7.357, 4.336], [8.895, 4.884, 0.601], [1.224, 5.098, 6.766], [11.216, 5.876, 7.331], [6.891, 1.094, 3.661], [5.737, 3.498, 12.396], [5.149, 2.007, 8.899], [4.635, 13.013, 6.372], [3.932, 2.751, 5.211], [10.98, 2.566, 9.318], [4.373, 9.632, 4.796], [8.161, 3.665, 6.617], [7.947, 2.484, 12.623], [0.289, 3.369, 11.687], [0.903, 2.156, 8.367], [13.084, 11.512, 0.694], [7.415, 8.979, 9.684], [12.592, 8.337, 12.155], [2.468, 5.466, 3.025], [2.612, 9.433, 2.081], [10.092, 13.186, 2.0], [8.811, 8.098, 12.99], [8.288, 0.351, 7.415], [10.63, 10.726, 11.123], [11.634, 12.58, 6.644], [2.946, 0.8, 12.695], [7.264, 0.252, 12.693], [5.35, 8.923, 6.843]], "Te": [[13.667, 10.039, 8.729], [1.03, 1.654, 5.832], [0.45, 1.982, 2.052], [9.659, 7.091, 1.627], [9.891, 9.327, 9.003], [4.071, 1.043, 1.298], [11.933, 1.237, 5.539], [6.753, 7.663, 3.057], [4.298, 4.548, 1.477], [9.498, 7.505, 6.457], [5.467, 6.966, 0.671], [1.232, 7.66, 6.405], [11.876, 10.714, 4.928], [1.643, 11.651, 7.195], [8.867, 10.422, 0.324], [10.419, 13.147, 10.354], [13.51, 12.225, 10.548], [8.072, 10.964, 4.823], [1.921, 0.218, 9.65], [1.104, 10.527, 4.762], [1.825, 6.034, 10.446]]}}, "run_times": ["a learned potential's quench at 0.5 K/ps in LAMMPS, 4 melts to a run, 4 runs (399 to 401 atoms): 6,904 to 7,020 s each on 4 vCPUs (AMD EPYC).", "a learned potential's quench of 6 small cells in LAMMPS (80 atoms): 196 s on 4 vCPUs (AMD EPYC).", "r²SCAN-D3 relaxation, 6 runs (79 to 80 atoms): 265 to 936 s each on 16 vCPUs (Intel Xeon).", "r²SCAN-D3 single point, 6 runs (79 to 80 atoms): 15 to 72 s each on 16 vCPUs (AMD EPYC, Intel Xeon).", "HSE06 single point, 6 runs (79 to 80 atoms): 395 to 830 s each on 16 vCPUs (Intel Xeon)."]}